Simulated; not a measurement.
{"material": "amorphous SiO₂/largely crystalline HfO₂ with an oxide layer of 75% Ca and 25% W", "family": "dipole layers between amorphous silica and largely crystalline hafnia", "design": {"dopant": "W", "codopant": "Ca", "share": 75}, "added_cations_1e14_per_cm2": {"Ca": 5.44, "W": 1.81}, "method": "Learned potentials made this structure. NEP89 quenched the two films, and PET-MAD relaxed them, and then, with every mass set to 25 u, melted the middle of the stack at 5000 K, held it at 3200 K for 4.5 ps, cooled it to 1400 K in 9 ps and then to 100 K, and relaxed it. r²SCAN at 500 eV (PAW, Γ point, dipole correction) then relaxed it for up to 12 steps, towards 0.12 eV/Å. Atoms tagged 0 stayed where the potentials put them, and those tagged 2 moved as one body. The undoped stacks' and crystalline oxides' values were calculated beforehand in the DFT code, with the same PAW files. A threshold shift is the vacuum step of a blank, which is the same stack with a layer of HfO₂, less this stack's.", "check_against_measurements": "This method missed its check: for six elements, differences between mean shifts were 0.32 V off, where 0.25 was allowed and predicting no change gives 0.44. That supports a large change's direction, and not its size. The other quantities are unchecked. No measured shift was compared for Ca. No measured shift was compared for W.", "limits": "There is no silicon channel, gate metal or fixed charge, and the layer was put at the interface by hand. The potentials have no explicit long-range electrostatics. PET-MAD's energies favour large dipoles more than r²SCAN's do, so it probably exaggerates differences between layers. The slab's free faces can set its gap. The melt's height is fixed by an assumed volume for each oxide, which the added thickness mostly repeats.", "note": "This is one small glass. Its step scatters from glass to glass by 0.6 to 1.2 V, depending on the layer, so only the mean of many is a prediction. A state's shares are as the DFT code divides it among the atoms, and another division would give other shares.", "zero_of_the_shifts": "The blank only adds HfO₂ to HfO₂, which should shift nothing, yet its vacuum step lies 0.26 ± 0.05 V from that of the stack with no layer, for an unknown cause. So the zero of these shifts is unsure by about that much, and those from the blank were mostly more negative than the measured ones.", "threshold_shift_of_all_cells_V": {"mean": -0.67, "standard_error": 0.084, "cells": 128, "mean_from_the_stack_with_no_layer": -0.406}, "r2SCAN": {"vacuum_step_hafnia_less_silica_eV": -1.103, "slab_gap_eV": 3.372, "highest_filled_state_shares": {"O": 0.94, "Si": 0.04, "Hf": 0.0, "Ca": 0.02, "W": 0.0}, "lowest_empty_state_shares": {"O": 0.39, "Si": 0.01, "Hf": 0.05, "Ca": 0.01, "W": 0.55}, "threshold_shift_V": -0.592, "largest_force_left_eV_per_angstrom": 0.112, "dopants": {"Ca": {"effective_coordination_number": 5.04, "oxygen_bond_angstrom": 2.345, "share_of_its_oxygens_on_Si": 0.52, "share_of_its_oxygens_on_Hf": 0.36}, "W": {"effective_coordination_number": 4.99, "oxygen_bond_angstrom": 1.871, "share_of_its_oxygens_on_Si": 0.3, "share_of_its_oxygens_on_Hf": 0.4}}, "Si_O_Si_bridges": 43, "oxygens_on_one_Si": 10, "O_O_bonds": 0}, "structure_from_the_learned_potentials": {"cell_angstrom": [10.5, 10.5, 29.0], "elements": "O O O O O Si Si O O O O O O O Si O O Si O O O Si Si Si Si O O Si O O O Si O Si O O O O O O O Si O O O Si O Si O O Si Si O O Si O Si O O Si Si O O O Si O Si O O Si O Si O O O O Hf Hf O Hf Hf O O O O O O O O Hf O O Hf Hf O Hf O Hf Hf O O O Hf O Hf Hf O Hf O Hf O O O O Hf O Hf Hf O Hf O Hf O Hf O O O O O O O O O O O O O O O Hf Hf Hf O O Ca W O O O O O Ca O O Ca W Ca O O O O O Ca Ca", "tags": "00010000110000011110000101110100111110010010011010111110110100111001111021121221221111122221212221111121122211212212122211121112221211222121211211111111111111111111", "positions_angstrom": [[8.595, 2.858, 5.215], [7.49, 2.323, 7.525], [4.572, 2.184, 7.809], [7.972, 5.781, 10.702], [8.938, 7.068, 8.466], [7.246, 3.088, 6.116], [4.482, 1.883, 6.22], [7.182, 4.684, 6.398], [6.229, 3.792, 10.588], [3.101, 0.664, 9.598], [0.291, 10.341, 7.879], [3.583, 8.041, 5.763], [9.866, 8.601, 6.173], [5.073, 6.066, 6.327], [10.054, 2.414, 5.817], [2.013, 5.92, 12.103], [10.434, 7.252, 11.303], [4.401, 1.65, 9.35], [3.873, 2.904, 10.278], [5.875, 2.416, 5.536], [7.478, 7.368, 6.364], [3.532, 6.531, 6.367], [8.811, 2.454, 8.447], [4.664, 8.829, 11.994], [6.568, 6.095, 6.901], [8.677, 3.601, 9.576], [0.924, 10.065, 15.141], [4.904, 3.363, 11.418], [2.935, 6.519, 7.887], [3.462, 5.512, 10.007], [10.207, 0.818, 5.479], [3.209, 9.513, 6.35], [4.38, 4.659, 12.255], [0.632, 8.739, 11.13], [1.03, 9.258, 12.605], [9.693, 3.126, 14.202], [8.922, 1.114, 9.37], [2.65, 5.409, 5.553], [6.499, 6.269, 8.522], [5.758, 1.035, 9.857], [4.184, 0.282, 5.975], [2.167, 3.931, 6.094], [0.95, 5.463, 9.65], [8.343, 9.506, 7.992], [10.048, 2.59, 7.427], [7.666, 6.892, 9.51], [0.372, 6.217, 16.31], [9.527, 10.202, 8.889], [10.362, 4.59, 11.932], [0.786, 3.398, 5.391], [3.545, 5.888, 11.594], [1.152, 8.787, 14.212], [9.961, 9.579, 10.338], [4.494, 9.042, 10.365], [0.673, 5.776, 11.224], [2.064, 4.099, 7.728], [3.19, 9.564, 9.533], [10.335, 7.827, 14.338], [1.741, 9.798, 5.755], [9.356, 4.329, 13.212], [8.673, 8.107, 7.197], [3.147, 9.31, 7.953], [7.449, 8.194, 10.369], [5.206, 2.158, 12.474], [4.355, 1.07, 13.433], [3.262, 2.797, 5.689], [2.335, 5.307, 8.799], [8.052, 3.713, 12.333], [3.922, 10.163, 12.66], [7.76, 4.165, 10.787], [2.497, 8.019, 14.714], [0.245, 10.005, 6.289], [3.82, 2.704, 23.719], [4.989, 2.747, 20.112], [5.958, 7.226, 17.54], [1.378, 2.704, 23.779], [8.966, 0.74, 19.652], [2.528, 4.453, 23.354], [9.028, 7.953, 21.765], [0.996, 5.937, 18.285], [10.439, 6.202, 22.255], [9.069, 9.708, 23.715], [4.868, 9.435, 19.994], [2.444, 6.153, 19.78], [10.202, 1.012, 18.146], [7.288, 1.443, 19.066], [2.366, 10.074, 19.366], [9.068, 2.708, 23.718], [6.627, 2.705, 23.772], [2.527, 0.953, 23.353], [6.308, 0.956, 21.954], [5.017, 6.389, 20.128], [7.774, 4.455, 23.346], [3.581, 4.439, 19.598], [1.378, 9.702, 23.778], [10.441, 2.705, 22.249], [9.03, 0.961, 21.761], [0.851, 2.706, 18.34], [3.74, 0.952, 19.625], [7.266, 4.258, 18.523], [2.223, 4.393, 17.955], [9.222, 8.0, 17.212], [2.527, 7.952, 23.355], [3.142, 1.848, 14.125], [4.072, 7.605, 15.898], [5.189, 6.206, 22.245], [6.304, 4.456, 21.955], [7.774, 7.954, 23.347], [4.77, 4.358, 18.032], [6.206, 5.305, 16.86], [3.78, 0.956, 21.767], [6.161, 8.893, 12.58], [6.628, 6.206, 23.77], [3.821, 9.708, 23.724], [9.425, 8.019, 19.509], [3.779, 7.959, 21.768], [2.983, 8.158, 19.644], [7.777, 0.956, 23.344], [1.056, 0.954, 21.963], [10.443, 9.703, 22.248], [10.274, 6.105, 20.06], [8.799, 4.623, 19.667], [2.406, 2.55, 19.676], [5.19, 2.705, 22.246], [4.443, 1.419, 17.832], [7.876, 6.593, 19.624], [5.555, 0.774, 14.483], [1.054, 4.456, 21.968], [1.38, 6.203, 23.785], [3.823, 6.206, 23.721], [10.246, 9.708, 20.225], [6.628, 9.706, 23.773], [7.831, 9.272, 19.398], [0.894, 7.957, 18.669], [9.025, 4.461, 21.762], [3.776, 4.459, 21.765], [9.069, 6.204, 23.726], [10.134, 4.387, 18.169], [1.056, 7.949, 21.966], [6.056, 2.603, 18.196], [5.189, 9.706, 22.249], [6.281, 7.833, 19.369], [9.878, 2.717, 20.108], [6.305, 7.956, 21.956], [8.148, 7.472, 12.52], [6.932, 9.777, 14.655], [3.351, 7.979, 17.714], [4.709, 5.761, 15.607], [6.232, 3.249, 16.219], [7.888, 8.164, 14.776], [5.37, 8.863, 15.245], [1.136, 9.942, 17.379], [8.094, 5.731, 16.227], [7.848, 0.16, 13.307], [3.665, 2.956, 16.158], [9.321, 6.971, 15.736], [0.931, 1.685, 14.597], [1.649, 2.029, 16.69], [1.925, 8.757, 10.182], [7.589, 0.194, 15.971], [4.144, 7.287, 12.156], [8.954, 5.749, 13.841], [7.376, 2.292, 14.433], [7.123, 10.372, 10.98]]}, "structure_after_r2SCAN": {"cell_angstrom": [10.5, 10.5, 29.0], "elements": "O O O O O Si Si O O O O O O O Si O O Si O O O Si Si Si Si O O Si O O O Si O Si O O O O O O O Si O O O Si O Si O O Si Si O O Si O Si O O Si Si O O O Si O Si O O Si O Si O O O O Hf Hf O Hf Hf O O O O O O O O Hf O O Hf Hf O Hf O Hf Hf O O O Hf O Hf Hf O Hf O Hf O O O O Hf O Hf Hf O Hf O Hf O Hf O O O O O O O O O O O O O O O Hf Hf Hf O O Ca W O O O O O Ca O O Ca W Ca O O O O O Ca Ca", "tags": "00010000110000011110000101110100111110010010011010111110110100111001111021121221221111122221212221111121122211212212122211121112221211222121211211111111111111111111", "positions_angstrom": [[8.595, 2.858, 5.215], [7.49, 2.323, 7.525], [4.572, 2.184, 7.809], [7.916, 5.772, 10.681], [8.938, 7.068, 8.466], [7.246, 3.088, 6.116], [4.482, 1.883, 6.22], [7.182, 4.684, 6.398], [6.133, 3.813, 10.478], [3.052, 0.644, 9.595], [0.291, 10.341, 7.879], [3.583, 8.041, 5.763], [9.866, 8.601, 6.173], [5.073, 6.066, 6.327], [10.054, 2.414, 5.817], [1.951, 5.799, 12.09], [10.404, 7.183, 11.233], [4.346, 1.635, 9.338], [3.793, 2.886, 10.258], [5.875, 2.416, 5.536], [7.478, 7.368, 6.364], [3.532, 6.531, 6.367], [8.811, 2.454, 8.447], [4.562, 8.8, 11.927], [6.568, 6.095, 6.901], [8.64, 3.634, 9.52], [0.684, 9.902, 15.025], [4.852, 3.358, 11.368], [2.935, 6.519, 7.887], [3.445, 5.503, 10.006], [10.207, 0.818, 5.479], [3.209, 9.513, 6.35], [4.364, 4.65, 12.231], [0.579, 8.675, 11.065], [0.92, 9.215, 12.535], [9.53, 2.996, 14.075], [8.934, 1.12, 9.374], [2.65, 5.409, 5.553], [6.499, 6.269, 8.522], [5.696, 1.029, 9.869], [4.184, 0.282, 5.975], [2.167, 3.931, 6.094], [0.934, 5.422, 9.622], [8.343, 9.506, 7.992], [10.048, 2.59, 7.427], [7.658, 6.897, 9.495], [0.056, 6.062, 16.022], [9.527, 10.202, 8.889], [10.279, 4.519, 11.868], [0.786, 3.398, 5.391], [3.487, 5.856, 11.596], [0.901, 8.626, 14.1], [9.919, 9.55, 10.32], [4.449, 8.971, 10.298], [0.622, 5.699, 11.191], [2.064, 4.099, 7.728], [3.147, 9.542, 9.52], [10.014, 7.76, 14.112], [1.741, 9.798, 5.755], [9.23, 4.207, 13.094], [8.673, 8.107, 7.197], [3.147, 9.31, 7.953], [7.435, 8.204, 10.339], [5.143, 2.151, 12.431], [4.206, 1.039, 13.301], [3.262, 2.797, 5.689], [2.335, 5.307, 8.799], [7.95, 3.605, 12.197], [3.79, 10.146, 12.504], [7.666, 4.161, 10.696], [2.206, 7.8, 14.562], [0.245, 10.005, 6.289], [3.291, 2.512, 23.396], [4.505, 2.558, 19.793], [5.531, 7.039, 17.213], [0.849, 2.511, 23.457], [8.469, 0.572, 19.326], [1.998, 4.261, 23.031], [8.499, 7.76, 21.442], [0.561, 5.758, 18.016], [9.91, 6.01, 21.932], [8.539, 9.516, 23.392], [4.383, 9.262, 19.704], [1.956, 5.931, 19.531], [9.698, 0.884, 17.813], [6.74, 1.181, 18.796], [1.891, 9.893, 19.062], [8.539, 2.515, 23.395], [6.097, 2.513, 23.449], [1.998, 0.761, 23.03], [5.778, 0.763, 21.631], [4.515, 6.184, 19.805], [7.244, 4.262, 23.024], [3.141, 4.262, 19.278], [0.849, 9.509, 23.455], [9.912, 2.512, 21.926], [8.501, 0.769, 21.439], [0.393, 2.536, 17.992], [3.265, 0.759, 19.294], [6.812, 4.019, 18.25], [1.805, 4.244, 17.638], [8.876, 7.818, 16.995], [1.998, 7.76, 23.032], [2.949, 1.804, 13.909], [3.812, 7.41, 15.72], [4.66, 6.013, 21.922], [5.774, 4.263, 21.632], [7.245, 7.762, 23.024], [4.353, 4.174, 17.718], [5.85, 5.091, 16.59], [3.251, 0.763, 21.445], [6.055, 8.87, 12.496], [6.098, 6.013, 23.448], [3.291, 9.515, 23.402], [8.922, 7.822, 19.204], [3.25, 7.767, 21.445], [2.479, 7.951, 19.374], [7.248, 0.763, 23.022], [0.526, 0.762, 21.641], [9.914, 9.51, 21.926], [9.772, 5.922, 19.756], [8.345, 4.422, 19.354], [1.93, 2.362, 19.334], [4.66, 2.512, 21.923], [3.946, 1.264, 17.498], [7.372, 6.395, 19.294], [5.37, 0.655, 14.354], [0.524, 4.263, 21.645], [0.851, 6.01, 23.463], [3.294, 6.013, 23.399], [9.732, 9.535, 19.882], [6.099, 9.514, 23.45], [7.323, 9.059, 19.074], [0.476, 7.756, 18.449], [8.496, 4.269, 21.44], [3.247, 4.267, 21.442], [8.539, 6.012, 23.404], [9.693, 4.222, 17.858], [0.526, 7.757, 21.643], [5.586, 2.379, 17.874], [4.66, 9.514, 21.926], [5.788, 7.651, 19.062], [9.37, 2.535, 19.789], [5.776, 7.764, 21.633], [8.113, 7.466, 12.439], [6.661, 9.635, 14.56], [2.969, 7.723, 17.496], [4.345, 5.549, 15.341], [5.895, 3.08, 15.936], [7.589, 7.982, 14.621], [5.058, 8.729, 15.025], [0.567, 9.725, 17.21], [7.759, 5.56, 16.018], [7.723, 0.061, 13.315], [3.17, 3.034, 15.908], [8.982, 6.794, 15.497], [0.721, 1.449, 14.255], [1.206, 1.948, 16.345], [1.877, 8.717, 10.132], [7.274, -0.08, 15.971], [4.014, 7.28, 12.145], [8.763, 5.617, 13.704], [7.183, 2.181, 14.263], [7.071, 10.357, 10.969]]}, "run_times": ["melt and quench of 2 cells with the learned potential PET-MAD, 64 runs (164 atoms): 2,000 to 4,723 s each on 4 vCPUs (AMD EPYC, Intel Xeon).", "r²SCAN relaxation, 128 runs (164 atoms): 108 to 701 s each on 16 vCPUs (AMD EPYC, Intel Xeon).", "HSE06 single point, 4 runs (164 atoms): 412 to 460 s each on 16 vCPUs (AMD EPYC)."]}